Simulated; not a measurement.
{"material": "Cu₅Sn₄ with Pt on 3 of 15 Cu sites", "family": "alloyed compounds of solder joints and wire bonds", "design": {"compound": "Cu5Sn4", "pad_additive": "Pt", "pad_percent": 20, "solder_additive": "none", "solder_percent": 10}, "formula": "Cu4PtSn4", "started_from": "a structure of the plain compound from a list of calculated crystals, which a learned potential may have relaxed", "space_group_of_that_start": "C2", "method": "r²SCAN, at 0 K, with the cell and atoms relaxed and without spin–orbit coupling", "check_against_measurements": {"summary": "For plain compounds the change of volume passed its check against diffraction, where differences between two missed by 1.6 percentage points (root mean square, 106 crystals), or 2.1 for those of Fe and Co (19). So did an additive's effect on it in alloys without Fe or Co, missing by 0.8 in 10 series. The heat was compared with calorimetry on 52 crystals, and on 11 additions, whose effects it missed by 3.7 kJ for each mole of atoms, against a bar of 2.5, and the energy above rivals is unchecked.", "properties": {"change of volume": {"bar": "missed, with an error in an additive's effect of 1.01 percentage points in alloys with Fe or Co, the only ones that missed, against a bar of 1 and 1.7 for predicting no change", "least_change_taken_as_resolved": "2.2 percentage points"}, "heat of reaction": {"bar": "missed, with an error in a change of 11 kJ for each mole of atoms, against a bar of 8 and 27 for predicting no change", "least_change_taken_as_resolved": "11.1 kJ/mol of atoms"}}}, "warnings": "The compound is in the lowest of the ordered structures that were tried, which isn't always the one that is known, and it may form only when hot or under pressure. Most measured compounds of Cu, Ni, Fe and Co give out more heat than is calculated, so a positive heat needn't mean that one doesn't form. The rivals are the elements and a list of binary compounds, calculated in the same way, with no solid solutions or ternary compounds. Phonons aren't tested.", "volume_change_on_forming_from_the_solid_elements_percent": -6.58, "heat_of_formation_kJ_per_mole_of_atoms": -17.57, "energy_above_its_rivals_kJ_per_mole_of_atoms": 1.45, "rivals_lowest_mixture_by_shares_of_the_atoms": {"Cu": 0.222, "CuSn": 0.444, "PtSn2": 0.333}, "largest_move_of_an_atom_on_relaxing_angstrom": 0.12, "largest_strain_of_the_cells_shape_percent": 1.5, "passes_the_test_of_stability": true, "test_of_stability": "On relaxing, no atom moves by over 0.6 Å and the cell's shape strains by at most 12%. The crystal also lies at most 5 kJ for each mole of atoms above its rivals, or, if the compound without additives already lies above its own rivals, at most 5 kJ more than that.", "volume_cubic_angstrom_per_atom": 17.782, "density_g_per_cm3": 9.588, "structure_before_relaxing": {"cell_angstrom": [[7.3613, 0.0, 0.0], [-3.6807, 6.3862, 0.0], [0.0, -0.0977, 10.2181]], "symbols": ["Cu", "Cu", "Pt", "Cu", "Cu", "Cu", "Cu", "Cu", "Cu", "Cu", "Cu", "Cu", "Cu", "Pt", "Pt", "Sn", "Sn", "Sn", "Sn", "Sn", "Sn", "Sn", "Sn", "Sn", "Sn", "Sn", "Sn"], "fractional_positions": [[0.32092, 0.0, 0.0], [0.99669, 0.01742, 0.62337], [0.97927, 0.98258, 0.37663], [0.01099, 0.01463, 0.87467], [0.99636, 0.98537, 0.12533], [0.31417, 0.34015, 0.74992], [0.97402, 0.65985, 0.25008], [0.31176, 0.6496, 0.62294], [0.66216, 0.3504, 0.37706], [0.31354, 0.66648, 0.87472], [0.64706, 0.33352, 0.12528], [0.61927, 0.32064, 0.87464], [0.29863, 0.67936, 0.12536], [0.63184, 0.33773, 0.62374], [0.29411, 0.66227, 0.37626], [0.67828, 0.0, 0.0], [0.65138, 0.0, 0.5], [0.94821, 0.32586, 0.75032], [0.62235, 0.67414, 0.24968], [0.95553, 0.6417, 0.98057], [0.31383, 0.3583, 0.01943], [0.97472, 0.66263, 0.51998], [0.31209, 0.33737, 0.48002], [0.32224, 0.98053, 0.73048], [0.34171, 0.01947, 0.26952], [0.67141, 0.70163, 0.75017], [0.96978, 0.29837, 0.24983]]}, "structure_after_relaxing": {"cell_angstrom": [[7.3176, -0.0006, -0.0124], [-3.6593, 6.3317, -0.0027], [-0.0171, -0.1114, 10.3631]], "symbols": ["Cu", "Cu", "Pt", "Cu", "Cu", "Cu", "Cu", "Cu", "Cu", "Cu", "Cu", "Cu", "Cu", "Pt", "Pt", "Sn", "Sn", "Sn", "Sn", "Sn", "Sn", "Sn", "Sn", "Sn", "Sn", "Sn", "Sn"], "fractional_positions": [[0.31991, 0.0005, 0.00013], [0.99274, 0.01654, 0.63148], [0.97737, 0.98854, 0.37798], [0.00286, 0.00987, 0.8743], [0.997, 0.98921, 0.11957], [0.30769, 0.33887, 0.75434], [0.96954, 0.65572, 0.24047], [0.31218, 0.64968, 0.63164], [0.6641, 0.3514, 0.36765], [0.31635, 0.66994, 0.8746], [0.6451, 0.32895, 0.12555], [0.61431, 0.31948, 0.88029], [0.30103, 0.68214, 0.11968], [0.6414, 0.3337, 0.62126], [0.30344, 0.66381, 0.37785], [0.67607, -0.00051, -0.00018], [0.64881, -0.00365, 0.50217], [0.95, 0.32871, 0.76143], [0.62425, 0.67393, 0.24394], [0.95553, 0.64285, 0.98011], [0.3137, 0.35835, 0.01734], [0.98304, 0.66897, 0.51393], [0.31667, 0.33518, 0.4872], [0.31426, 0.97851, 0.73457], [0.33693, 0.01951, 0.26752], [0.67014, 0.69428, 0.74913], [0.9779, 0.3055, 0.24607]]}, "additives_sites": "One ordered arrangement, the lowest that the learned potential PET-MAD found on relaxing candidates. It also gave the starting volume.", "unused_percentage": "Where the design's additive is \"none\", nothing is added, and the percentage beside it has no effect.", "run_times": ["search of arrangements with the learned potential PET-MAD (27 atoms): 45 s on 16 vCPUs (Intel Xeon).", "r²SCAN relaxation of the cell (27 atoms): 608 s on 16 vCPUs (AMD EPYC).", "r²SCAN relaxation of the cell (27 atoms): 356 s on 60 vCPUs (AMD EPYC).", "r²SCAN bands in the DFT code (27 atoms): 199 s on 60 vCPUs (AMD EPYC)."]}